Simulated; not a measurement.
{"formula": "PdSO4", "space_group": "P4_2/m", "property": "orbital make-up of the electronic states", "method": {"name": "r²SCAN, with Löwdin's projections of the states", "program": "our DFT code", "known_error": "In our tests on 61 crystals, our DFT code and VASP agreed within 0.05 eV on a centre and 1 point on a share nine times in ten, but another choice of orbitals often changes a share by 10 to 60% of itself, and typically moves a centre by 0.1 eV, or by 0.3 for an early metal's d and 0.7 for a metal's p."}, "notes": ["Our DFT code projects the states on free atoms' orbitals, made orthogonal by Löwdin's method, and our own script averages over energy, so counts and shares are approximate.", "A shell's centre is the mean energy of the middle 80% of its filled states, over all its element's atoms, and its marks are the means around their 10% and 90% points. Its count includes its share of the bonds, so a formally empty shell has one too.", "What a shell has below the lowest energy that is counted, as in the 2s bands of N, O and F, is left out, so its count can be short.", "Energies are from the valence-band top, and states are counted down to −12 eV. A shell may have gaps between its marks, so its centre is a mean and needn't be a level. Weight in a distant band can pull a mark far out, and the centre too.", "The shares of the highest filled and the lowest empty state are means over any states that are degenerate with them. Those within 0.3 eV can differ, since a flatter band nearby can outweigh that state.", "The rest of the states lies in shells that aren't named, such as most elements' outer s, or in no orbital, as between the atoms. Most metals' empty p shells aren't projected on, so their neighbours' counts and shares take in part of that weight.", "The remaining notes are on the crystal's structure and ground state.", "In our tests on compounds of Rh, Ir, Pd, Pt or Au with oxygen or a halogen, the gap in r²SCAN was typically 30 to 50% narrower than HSE06's, which may itself be too wide."], "values": {"filled_shells": {"Pd 4d": {"electrons_per_atom": 8.6, "centre_eV": -1.43, "lower_mark_eV": -5.6, "upper_mark_eV": -0.3}, "S 3p": {"electrons_per_atom": 1.2, "centre_eV": -7.59, "lower_mark_eV": -8.5, "upper_mark_eV": -3.9}, "O 2p": {"electrons_per_atom": 4.8, "centre_eV": -4.44, "lower_mark_eV": -8.5, "upper_mark_eV": -1.5}}, "shares_within_0.3_eV_of_the_valence_band_top_percent": {"Pd 4d": 67, "O 2p": 26, "the rest": 7}, "shares_within_0.3_eV_of_the_conduction_band_bottom_percent": {"Pd 4d": 56, "O 2p": 33, "S 3p": 2, "the rest": 9}, "shares_of_the_highest_filled_state_percent": {"Pd 4d": 64, "O 2p": 31, "the rest": 5}, "shares_of_the_lowest_empty_state_percent": {"Pd 4d": 56, "O 2p": 30, "S 3p": 5, "the rest": 9}}, "structure": {"cell": {"a": 4.302, "c": 8.877}, "sites": [["Pd", "2c", 0, 0.5, 0], ["S", "2e", 0, 0, 0.25], ["O", "8k", 0.1872, 0.217, 0.1569]], "relaxed_in": "r²SCAN", "starting_structure": "a calculated one from the Open Quantum Materials Database"}, "ground_state": {"method": "r²SCAN", "program": "our DFT code", "energy_above_hull_meV_per_atom": 0, "magnetic_order": "none"}, "run_times": {"this_property": ["Our DFT code, r²SCAN single point with density of states (12 atoms, 108 k-points, 1,183-point k-mesh for the density of states): 11 s on 16 vCPUs (AMD EPYC)."]}}